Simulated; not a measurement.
{"property": "core-level binding energies and their shifts (XPS)", "surface": "bare Cu(100)", "species": "XeF2 (xenon difluoride), after a reaction on the surface. It is split into Xe (bonded to the surface's Cu) and 2 × F (bonded to the surface's Cu). Within the adsorbate 2 Xe–F bonds opened.", "structure_from": "r²SCAN+rVV10 in our DFT code relaxed it, after a search with a learned potential. That search was for the whole adsorbate and met this product on the way, so other products may lie lower, and the barrier to it wasn't calculated. In that functional it lies at -5.55 eV from the clean slab and the free adsorbate.", "series": ["Core levels of the products of the adsorption of fluorinating gases on bare Cu(100), changing the gas"], "slab": "The slab was cut from the bulk crystal, with 4 atomic layers. The lowest 2 are held at the bulk's places. Here its cell has 64 Cu, Xe and 2 F in all, on 1.01 nm², which makes 0.99 of the added species per nm².", "definition": "A binding energy is the energy that takes one electron out of that atom's core shell, with the other electrons relaxed and the nuclei held, as in the main line of an X-ray photoelectron spectrum (XPS). It counts from the Fermi level. For a shift from a gas, the clean face's work function is added. A shift is this line less the other, so that a positive one is a higher binding energy. Its initial-state part is the change in the depth of the shell's Kohn–Sham level without a hole, and its final-state part is the rest, which is negative where the hole is better screened. Satellites, multiplets and vibrations are left out.", "method": "Plane-wave PAW DFT in VASP 6.6.1, in r²SCAN, RPBE and PBEsol, all on that one structure, with a cutoff of 450 eV, real-space projectors, Gaussian smearing of 0.15 eV, a shifted 4×4 mesh, and the Coulomb kernel cut off across the vacuum. The PAW files are Cu, Xe_GW and F. Each energy is the difference of two self-consistent total energies, with and without the hole (ΔSCF). The hole is spherical and has no spin, and the rest of the core is frozen. The runs have no spin. The electron goes to the Fermi level. Our own classical correction, for a charge and its mirror image with the calculated dipole, takes out the repulsion of the hole's periodic images. Charges are Bader's, from critic2, and count the hole's own. They're only a rough guide to a shift, since a hole makes its atom's basin swell, and the border between two atoms of one element moves easily. So a species' gain of Bader electrons overstates what the hole draws from the slab, most of all where its atom is bonded to the surface. A bond here is a distance within about 0.4 Å of the sum of two covalent radii.", "scale": "The calculation gives only differences, so each functional is made to match one measured line of each element, which no shift depends on: Xe 3d5/2 at 676.7 eV in Xe gas (as given by Schippers et al., 2014); F 1s at 694.31 eV in HF gas (as given by Beach, 1985); Cu 2p3/2 at 932.7 eV from the Fermi level in copper (as given by the X-Ray Data Booklet).", "known_errors": "Our lab check was on faces of metals, clean and with atoms or small molecules. r²SCAN missed 19 measured shifts of the substrate's own top atoms by 0.07 eV on average, or 20% of their mean size (RPBE by 0.06 eV and PBEsol by 0.06 eV), and by 0.1 at most, and had the right sign in 15 of the 15 of 0.2 eV or more. It missed 34 binding energies by 0.20 eV on average, or 0.05% (RPBE by 0.26 eV and PBEsol by 0.27 eV), and by 0.7 at most. In a change of those from one species or surface to another it missed by 0.29 eV, or 23% of the changes' mean size. That met our own marks. It had no case like this one, with such a species on this sort of substrate, so these values' errors may be larger. On the molecules by which we chose the PAW files, r²SCAN's shifts differed on average from those of all-electron PySCF, whose whole core relaxes, by 0.04 eV for Xe (1%; 2 molecules; 0.05 eV in the final-state part alone), 0.03 eV for F (3%; 8 molecules; 0.01 eV in the final-state part alone) and 0.09 eV for Cu (16%; 3 molecules; 0.10 eV in the final-state part alone). In tests on Al, Cu or Ru, a line moved by 0.02 eV on average and 0.07 at most with the holes twice as far apart, at the same coverage (6 holes, in PBEsol); by 0.01 eV on average and 0.02 at most with a finer k-mesh (6 holes, in PBEsol); by 0.04 eV on average and 0.14 at most with a cutoff of 600 eV and exact projectors (6 holes, in r²SCAN). At the top of a tall species the holes' distance moved one by 0.11 eV. No thicker slab of a metal was tested. No shift of a surface species from a free molecule was checked against measurements, and such a one also has the error of the face's vacuum level. The lines are for this coverage, and include the field of the species in the other cells. In three PBEsol tests outside metals, a quarter of the coverage moved a line by 0.14 to 0.37 eV, or 14 to 27% of the species' change to the vacuum level. A line also depends on its structure: bonds 0.02 Å shorter moved one molecule's Hf 4f by 0.22 eV.", "substrate": {"about": "Its own lines are of a hole in a supercell of 64 atoms of the bulk crystal, at the slab's calculated lattice. The scales' crystals have lattices of their own, so even a pure metal's line can differ a little from the one that sets its scale.", "binding_energy_eV": {"Cu 2p3/2": {"r²SCAN": 932.8, "RPBE": 932.81, "PBEsol": 932.81}}, "clean_face's_work_function_eV": {"r²SCAN": 4.59, "RPBE": 4.37, "PBEsol": 4.68}, "work_function_with_the_species_in_r²SCAN_eV": 4.78}, "lines": [{"line": "Xe 3d5/2", "atom": "Xe1", "which_is": "Xe, bonded to Cu of the surface", "atoms_like_it_with_itself": 1, "bond_lengths_ang": {"surface Cu": [3.1]}, "height_over_the_clean_face's_outermost_heavy_atom_ang": 3.1, "binding_energy_eV": {"r²SCAN": 670.17, "RPBE": 670.22, "PBEsol": 670.03}, "shifts": [{"from": "free XeF2's Xe bonded to 2 F", "eV": {"r²SCAN": -4.86, "RPBE": -4.88, "PBEsol": -4.77}, "initial-state_part_in_r²SCAN_eV": -2.75, "final-state_part_in_r²SCAN_eV": -2.11}], "in_r²SCAN": {"bader_charge_without_and_with_the_hole_e": [0.04, 0.84], "species'_gain_of_bader_electrons_with_the_hole": 0.26, "correction_for_the_hole's_images_already_included_eV": -0.17}}, {"line": "F 1s", "atom": "F2", "which_is": "F, bonded to 2 Cu of the surface", "atoms_like_it_with_itself": 2, "bond_lengths_ang": {"surface Cu": [1.94, 1.94]}, "height_over_the_clean_face's_outermost_heavy_atom_ang": 1.5, "binding_energy_eV": {"r²SCAN": 682.85, "RPBE": 682.86, "PBEsol": 682.94}, "shifts": [{"from": "free XeF2's F bonded to Xe", "eV": {"r²SCAN": -3.91, "RPBE": -4.04, "PBEsol": -3.85}, "initial-state_part_in_r²SCAN_eV": -1.14, "final-state_part_in_r²SCAN_eV": -2.77}], "in_r²SCAN": {"bader_charge_without_and_with_the_hole_e": [-0.7, -0.04], "species'_gain_of_bader_electrons_with_the_hole": 0.38, "correction_for_the_hole's_images_already_included_eV": -0.01}}, {"line": "Cu 2p3/2", "atom": "Cu3", "which_is": "surface Cu bonded to 8 Cu, and to F of the species", "atoms_like_it_with_itself": 4, "bond_lengths_ang": {"Cu": "2.47 to 2.67", "species F": [1.95]}, "height_over_the_clean_face's_outermost_heavy_atom_ang": 0.1, "binding_energy_eV": {"r²SCAN": 932.17, "RPBE": 932.18, "PBEsol": 932.18}, "shifts": [{"from": "the substrate's own line", "eV": {"r²SCAN": -0.63, "RPBE": -0.63, "PBEsol": -0.63}, "initial-state_part_in_r²SCAN_eV": -0.76, "final-state_part_in_r²SCAN_eV": 0.13}], "in_r²SCAN": {"bader_charge_without_and_with_the_hole_e": [0.25, 0.73], "correction_for_the_hole's_images_already_included_eV": 0.0}}, {"line": "Cu 2p3/2", "atom": "Cu4", "which_is": "surface Cu bonded to 8 Cu, and to Xe of the species", "atoms_like_it_with_itself": 1, "bond_lengths_ang": {"Cu": "2.46 to 2.56", "species Xe": [3.1]}, "height_over_the_clean_face's_outermost_heavy_atom_ang": 0.0, "binding_energy_eV": {"r²SCAN": 932.52, "RPBE": 932.51, "PBEsol": 932.49}, "shifts": [{"from": "the substrate's own line", "eV": {"r²SCAN": -0.28, "RPBE": -0.3, "PBEsol": -0.32}, "initial-state_part_in_r²SCAN_eV": -0.63, "final-state_part_in_r²SCAN_eV": 0.35}], "in_r²SCAN": {"bader_charge_without_and_with_the_hole_e": [0.05, 0.52], "correction_for_the_hole's_images_already_included_eV": 0.0}}], "agreement_of_the_functionals": {"shifts_whose_sign_they_agree_on": 4, "shifts_whose_sign_they_disagree_on": 0, "their_mean_span": "0.09 eV, or 4% of the shifts' mean size"}, "clean_face's_top_atoms'_binding_energies_in_r²SCAN_eV": ["Cu bonded to 8 Cu, 0.0 Å deep: 932.43", "Cu bonded to 12 Cu, 1.7 Å deep: 932.76"], "structure": {"about": "In Å, with z along the outward normal. The atoms with lines are numbered, and the rest of the species and the slab's nearest atoms follow.", "cell_ang": [[10.07, 0.0, 0.0], [0.0, 10.07, 0.0], [0.0, 0.0, 19.0]], "atoms": ["Xe1 0.00 0.00 0.00", "F2 -2.83 -1.09 -1.59", "Cu3 -5.48 -2.43 -2.99", "Cu4 -0.38 0.18 -3.08", "F -5.84 -1.09 -1.63", "Cu -2.90 -2.43 -2.99", "Cu -2.91 0.24 -2.99", "Cu -5.48 0.24 -2.99", "Cu 2.08 0.18 -3.11", "Cu 0.84 1.44 -4.83", "Cu -5.45 -4.90 -3.09", "Cu -4.20 -3.58 -4.78", "Cu 0.84 -1.09 -4.83", "Cu -6.70 -3.60 -4.81", "Cu -1.69 1.41 -4.80", "Cu -1.69 -1.09 -4.81", "Cu -0.42 2.70 -3.09", "Cu -8.01 -2.37 -3.11", "Cu -0.38 -2.37 -3.11", "Cu -6.69 -1.09 -4.82", "Cu -4.19 -1.09 -4.78", "Cu -7.97 -4.87 -3.09", "Cu 2.10 2.69 -3.09", "Cu -0.42 0.17 -6.61", "Cu -2.94 -4.90 -3.09"]}, "run_times": ["the ground state of a slab in VASP, in PBEsol and then RPBE and then r²SCAN (67 atoms): 2,037 s on 16 vCPUs (Intel Xeon).", "a core hole of a slab in VASP, in PBEsol and then RPBE and then r²SCAN, 4 runs (67 atoms): 1,276 to 1,754 s each on 16 vCPUs (AMD EPYC, Intel Xeon)."]}